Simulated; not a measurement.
{"formula": "Ba2Au3Sn4Bi", "space_group": "P-4m2", "property": "plasma frequency and Fermi velocity", "method": {"name": "r²SCAN", "program": "The DFT code and BoltzTraP2 26.3.1", "known_error": "In our tests on 28 metals, its plasma frequencies missed the measured ones by 13% in the median and were mostly too high, most of all in the magnets Fe and FeSn, at 1.7 and 2.6 times the measured."}, "notes": ["BoltzTraP2 interpolated the bands from 1240 irreducible k-points. The sums over the Fermi surface are at 300 K, without spin–orbit coupling. The plasma frequency is Drude's, unscreened. All electrons are taken to have one mean free path λ, which isn't calculated. Correlations that make electrons heavier are left out.", "The remaining notes are on the crystal's structure and ground state.", "r²SCAN puts grey tin, the reference for Sn, about 0.1 eV per atom too far below white tin, the metal (against the real difference in Mehl et al., arXiv:2010.07168). So a metal's formation energy can be about 0.1 eV too high for each Sn atom, as our fit to measured intermetallics also finds, with a wide scatter. That changes its energy above the hull only where elemental Sn is a competing phase."], "values": {"plasma_frequency_eV": 3.27, "rms_fermi_velocity_1e5_m_per_s": 6.23, "resistivity_times_mean_free_path_1e-16_ohm_m2": 31.0, "lowest_plasma_frequency_eV": 1.7, "highest_plasma_frequency_eV": 3.82, "resistivity_times_mean_free_path_along_best_axis_1e-16_ohm_m2": 23.2, "resistivity_times_mean_free_path_along_worst_axis_1e-16_ohm_m2": 93.2}, "structure": {"cell": {"a": 5, "c": 11.253}, "sites": [["Ba", "2g", 0, 0.5, 0.2566], ["Au", "1a", 0, 0, 0], ["Au", "2g", 0, 0.5, 0.6163], ["Sn", "1c", 0.5, 0.5, 0.5], ["Sn", "1d", 0, 0, 0.5], ["Sn", "2g", 0, 0.5, 0.8572], ["Bi", "1b", 0.5, 0.5, 0]], "relaxed_in": "r²SCAN", "starting_structure": "a calculated one from the Alexandria database"}, "ground_state": {"method": "r²SCAN", "program": "dft", "energy_above_hull_meV_per_atom": 56, "magnetic_order": "none"}, "notes_on_the_results": {"notes": ["The plasma frequency is 3.82 eV in the ab plane and 1.70 along c, with a root mean square of 3.27. On their own k-mesh, these sums have 0.30 states per eV and atom at the Fermi level.", "The resistivity times λ is 23.2 × 10⁻¹⁶ Ω m² in the ab plane and 93.2 along c, with a harmonic mean of 31.0."]}, "run_times": {"this_property": ["r²SCAN single point with band energies (10 atoms, 192 k-points, bands at 40 k-points): 36 s on 4 vCPUs (AMD EPYC).", "r²SCAN single point with band energies, 8 runs (10 atoms, 192 k-points): from 18 s (bands at 84 k-points) to 72 s (bands at 1,240 k-points) on 16 vCPUs, summing to 5.6 min.", "BoltzTraP2, band interpolation and Boltzmann transport, 5 runs (10 atoms, 5 bands): from 3 s (40 irreducible k-points) to 12 s (1,240 irreducible k-points) on 4 vCPUs (Intel Xeon), summing to 27 s.", "Together these used 93 vCPU-minutes."]}}